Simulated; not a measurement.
{"formula": "NbV3Se2S6", "space_group": "Pmm2", "property": "relaxed structure and formation energy", "method": {"name": "r²SCAN+rVV10", "program": "dft", "known_error": "On layered crystals in our tests, it missed measured formation enthalpies by 0.08 eV per atom and volumes by 1.9% on average. Its competing phases and elements may have used any of our builds. Put on one zero, their energies agreed within 0.13 meV per atom in nine of ten, but about one magnetic run in fifty ended in another state."}, "notes": ["A learned potential took the relaxation's first steps, and DFT finished it. No distortion of lower symmetry was looked for, except any that an order of spins or orbitals brings, so the crystal may be unstable against one.", "The hull is built from a list of measured and predicted phases of these elements, in the same method. Most of those were relaxed by a learned potential and then loosely by DFT, which in a few left the potential's cell as it was.", "In our tests the cohesive energies of 22 transition metals missed by 0.4 eV per atom on average, and a compound carries its elements' errors in proportion.", "A label such as V1 counts that element's sites, in the structure's order.", "The formation energy is relative to bcc Nb, bcc V, trigonal Se and orthorhombic S₈.", "Our list of phases has no other structure of this formula, so none was compared.", "r²SCAN+rVV10 can give a metal moments that are too large, or that the real one lacks, and can choose the wrong order."], "caution": "Some of these results are doubtful; see the notes after them.", "values": {"formation_energy_eV_per_atom": -1.038, "energy_above_hull_meV_per_atom": 57, "cohesive_energy_eV_per_atom": 4.82, "band_gap_eV": 0.0, "states_at_fermi_level_per_eV_per_atom": 0.12, "unenhanced_sommerfeld_coefficient_mJ_per_K2_per_mol_of_atoms": 0.27, "density_g_per_cm3": 4.33, "volume_Å3_per_atom": 19.06, "magnetic_order": "ferrimagnetic", "kind_of_order_is_decided_in_this_method": false, "net_moment_μB_per_formula_unit": 0.02, "dimensions_of_bonding": 2, "is_polar": true, "nearest_neighbours_Å": {"V–S": 2.35, "Nb–S": 2.44, "V–Se": 2.48}, "neighbours": {"Nb": "6 S (2 at 2.44 and 4 at 2.46 Å), 4 V at 3.26 Å and 2 Nb at 3.26 Å [NbS₆ trigonal prism]", "V1": "4 S at 2.37 Å, 2 Se at 2.49 Å and 6 V (2 at 3.18, 2 at 3.26 and 2 at 3.34 Å) [VS₄Se₂ trigonal prism]", "V2": "6 S (4 at 2.39 and 2 at 2.40 Å), 4 Nb at 3.26 Å and 2 V at 3.26 Å [VS₆ trigonal prism]", "V3": "2 S at 2.35 Å, 4 Se at 2.48 Å and 6 V (2 at 3.18, 2 at 3.26 and 2 at 3.34 Å) [VS₂Se₄ trigonal prism]", "Se": "3 V (2 at 2.48 and 1 at 2.49 Å)", "S1": "2 V at 2.39 Å and 1 Nb at 2.44 Å", "S2": "1 V at 2.40 Å and 2 Nb at 2.46 Å", "S3": "3 V (1 at 2.35 and 2 at 2.37 Å)"}, "lowest_mixture_of_other_formulas": [{"formula": "V5S8", "space_group": "C2/m", "share_of_atoms": 0.361, "formation_energy_eV_per_atom": -1.218, "structure_is_from": "the Materials Project"}, {"formula": "Nb3VS6", "space_group": "P6_322", "share_of_atoms": 0.278, "formation_energy_eV_per_atom": -1.431, "structure_is_from": "the Materials Project"}, {"formula": "V3S4", "space_group": "C2/m", "share_of_atoms": 0.194, "formation_energy_eV_per_atom": -1.323, "structure_is_from": "the Materials Project"}, {"formula": "Se", "share_of_atoms": 0.167}], "energy_above_that_mixture_meV_per_atom": 57}, "structure": {"cell": {"a": 3.264, "b": 12.424, "c": 5.642}, "sites": [["Nb", "1a", 0, 0, 0], ["V", "1b", 0, 0.5, 0.3429], ["V", "1c", 0.5, 0, 0.4992], ["V", "1d", 0.5, 0.5, 0.8271], ["Se", "2g", 0, 0.3723, 0.0021], ["S", "2g", 0, 0.1213, 0.3411], ["S", "2h", 0.5, 0.1247, 0.8239], ["S", "2h", 0.5, 0.3815, 0.5014]], "relaxed_in": "r²SCAN+rVV10", "before_relaxation": {"source": "a calculated one, made by putting other elements into a structure from the Materials Project or the Crystallography Open Database and relaxing it with the learned potential PET-OMat", "space_group": "Pmm2", "cell": {"a": 3.26, "b": 13.829, "c": 5.667}, "sites": [["Nb", "1a", 0, 0, 0], ["V", "1b", 0, 0.5, 0.3528], ["V", "1c", 0.5, 0, 0.4997], ["V", "1d", 0.5, 0.5, 0.8269], ["Se", "2g", 0, 0.3842, 0.0074], ["S", "2g", 0, 0.1092, 0.3442], ["S", "2h", 0.5, 0.1127, 0.8213], ["S", "2h", 0.5, 0.3921, 0.5058]]}}, "notes_on_the_results": {"notes": ["The states at the Fermi level are averaged over about 0.1 eV. Its bands overlap so little that this average may be what gives it most of them, so they and the Sommerfeld coefficient are only rough.", "Through its 6 S, Nb shares edges with 2 Nb and 4 V. Through its 2 Se and 4 S, V1 shares edges with 6 V. Through its 6 S, V2 shares edges with 4 Nb and 2 V. Through its 4 Se and 2 S, V3 shares edges with 6 V.", "The strongest bonds, judged by their lengths, form layers, and the shortest contact between those is Se–S at 3.62 Å.", "The magnetic order is undecided, since the lowest states are too close to rank with confidence.", "It has no gap, as the valence and conduction bands overlap, by at least 0.08 eV.", "Its bands, in r²SCAN+rVV10, touch or overlap only slightly, and that functional can close a real gap."]}, "run_times": {"relaxation_and_ground_state": ["The learned potential PET-OMat, first guess at the structure, which DFT may not use (12 atoms): 10 s on 4 vCPUs (AMD EPYC).", "r²SCAN+rVV10 single point, 21 runs: from 17 s (12 atoms, 216 k-points, light settings) to 4.1 min (24 atoms, 108 k-points, spin-polarised, light settings) on 4 vCPUs, summing to 27 min.", "r²SCAN+rVV10 single point, 3 runs (24 atoms, spin-polarised, light settings): from 4 s (108 k-points) to 6 s (96 k-points) on one H100 GPU, summing to 14 s.", "r²SCAN+rVV10 single point, 5 runs (24 atoms, spin-polarised, light settings): from 11 s to 56 s (both of those: 96 k-points) on 16 vCPUs, summing to 2.8 min.", "r²SCAN+rVV10 relaxation, 2 runs (12 atoms, 160 k-points, spin-polarised): 39 s (2 steps) and 88 s (9 steps) on 4 vCPUs (Intel Xeon 6975P-C).", "r²SCAN+rVV10 relaxation, 4 runs (spin-polarised): from 17 s (12 atoms, 396 k-points, 2 steps) to 1.9 min (24 atoms, 192 k-points, 4 steps) on 16 vCPUs, summing to 3.0 min.", "r²SCAN+rVV10 single point with band energies, 3 runs (12 atoms, 384 k-points, spin-polarised): from 54 s (bands at 11 k-points) to 88 s (bands at 202 k-points) on 4 vCPUs, summing to 3.8 min.", "Together these used 3.7 vCPU-hours and 14 s of an H100."]}}